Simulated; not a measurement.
{"formula": "BeSiN2", "space_group": "I-42d", "property": "Raman spectrum", "method": {"name": "harmonic modes at Γ, from force constants, Born charges and Raman tensors by perturbation theory in r²SCAN, with Placzek's formula for a powder's areas at 532 nm and 300 K, off resonance", "program": "The DFT code, with our own scripts for the modes, their symmetries and their areas", "known_error": "In our tests on 40 insulators, half of 110 measured Raman lines were met within 1.4%, and nine in ten within 7%; the line of largest area was the one that is measured strongest in 8 of 10 crystals (whose spectra we took from memory), and no efficiency was set against a measured one."}, "notes": ["Strongest means of largest area. Widths aren't calculated, and a narrow line may stand taller.", "Only a few kinds of bond are examined in naming a mode's motion, so it may also stretch others.", "Stability away from Γ wasn't calculated.", "The remaining notes are on the crystal's structure and ground state.", "The gap in r²SCAN is typically 20 to 30% too narrow, by our tests."], "structure": {"cell": {"a": 4.051, "c": 8.116}, "sites": [["Be", "4a", 0, 0, 0], ["Si", "4b", 0, 0, 0.5], ["N", "8d", 0.2558, 0.25, 0.125]], "relaxed_in": "r²SCAN", "starting_structure": "a calculated one from the Alexandria database"}, "values": {"lines_allowed_by_symmetry": 13, "strongest_line_cm-1": 726, "strongest_line_percent_of_area": 61, "strongest_line_efficiency_1e-9_per_cm_per_sr": 69, "total_efficiency_1e-9_per_cm_per_sr": 110, "lines": [{"frequency_cm-1": 457, "symmetry": "E", "area_percent_of_strongest": "<1", "kinetic_energy_and_motion": "Si 64%, N 24%"}, {"frequency_cm-1": 510, "symmetry": "B1", "area_percent_of_strongest": 2, "kinetic_energy_and_motion": "Si 52%, Be 37%"}, {"frequency_cm-1": 519, "symmetry": "B2", "area_percent_of_strongest": 8, "kinetic_energy_and_motion": "Be 47%, Si 35%, N 18%"}, {"frequency_cm-1": 549, "symmetry": "E", "area_percent_of_strongest": 7, "kinetic_energy_and_motion": "N 78%, Si 18%"}, {"frequency_cm-1": 641, "symmetry": "E", "area_percent_of_strongest": 5, "kinetic_energy_and_motion": "Be 83%; stretches Be–N"}, {"frequency_cm-1": 681, "symmetry": "E", "area_percent_of_strongest": 9, "kinetic_energy_and_motion": "Be 83%; stretches Be–N"}, {"frequency_cm-1": 681, "symmetry": "B2", "area_percent_of_strongest": 3, "kinetic_energy_and_motion": "N 58%, Be 38%; stretches Be–N"}, {"frequency_cm-1": 726, "symmetry": "A1", "area_percent_of_strongest": 100, "kinetic_energy_and_motion": "N 100%"}, {"frequency_cm-1": 761, "symmetry": "B1", "area_percent_of_strongest": "<1", "kinetic_energy_and_motion": "Be 50%, N 40%; stretches Be–N"}, {"frequency_cm-1": 769, "symmetry": "E", "area_percent_of_strongest": 8, "kinetic_energy_and_motion": "N 56%, Si 42%; stretches Si–N"}, {"frequency_cm-1": 840, "symmetry": "B1", "area_percent_of_strongest": "<1", "kinetic_energy_and_motion": "N 48%, Si 39%; stretches Si–N"}, {"frequency_cm-1": 874, "symmetry": "E", "area_percent_of_strongest": 13, "kinetic_energy_and_motion": "N 79%, Si 20%; stretches Si–N"}, {"frequency_cm-1": 902, "symmetry": "B2", "area_percent_of_strongest": 8, "kinetic_energy_and_motion": "N 80%, Si 19%; stretches Si–N"}], "optical_modes_by_where_symmetry_allows_them": {"Raman": "A1 + 3B1", "Raman and infrared": "3B2 + 6E", "neither Raman nor infrared": "2A2"}, "mean_electronic_permittivity": 4.29}, "ground_state": {"method": "r²SCAN", "program": "dft", "energy_above_hull_meV_per_atom": 0, "magnetic_order": "none"}, "notes_on_the_results": {"notes": ["In the vibration at 726 cm⁻¹, with the largest move of an atom taken as 0.1 Å, the first-order changes of length include +0.06 Å for Si–N (1.74 Å long) and −0.06 Å for Be–N (1.77 Å long).", "Polar modes are given at their transverse frequencies, with only the Raman area that is scattered within about 15 cm⁻¹ of those. Their longitudinal and oblique waves scatter at other frequencies, up to 1101 cm⁻¹, and are left out of the lines, the total and the shares."]}, "run_times": {"this_property": ["r²SCAN DFPT Γ-point phonons, permittivity and Born charges with their ground state (8 atoms, 128 k-points, further k-points of its own for the field's response): 17 s on 4 vCPUs (AMD EPYC).", "r²SCAN DFPT Raman tensors and χ⁽²⁾ with their ground state (8 atoms, 4×4×4 k-mesh, 7×7×7 k-mesh for the density and further k-points of its own for the field's response): 15 s on 16 vCPUs (AMD EPYC).", "Together these used 5.1 vCPU-minutes."]}}